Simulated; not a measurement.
{"formula": "Pd3Cu13", "space_group": "Amm2", "property": "electric field gradients and quadrupole couplings", "method": {"name": "r²SCAN", "program": "our DFT code", "known_error": "In our tests on 74 crystals, 83 quadrupole couplings of various elements lay typically 10% from the measured ones, and within 25% four times in five, though small ones can be far off."}, "notes": ["The gradients are for atoms at rest. Vzz is the tensor's principal value of largest size. A coupling is the size of eQVzz/h, for the isotope's tabulated quadrupole moment Q (Stone, IAEA, INDC(NDS)-0833, 2021). A site's number counts its element's sites in the structure's order."], "caution": "Some of these results are doubtful; see the notes after them.", "values": {"sites": {"Pd1": {"Vzz_1e21_V_per_m2": 2.69, "asymmetry": 0.13, "isotope": "105Pd", "quadrupole_coupling_size_MHz": 43.0, "highest_NQR_line_MHz": 12.9}, "Pd2": {"Vzz_1e21_V_per_m2": -1.82, "asymmetry": 0.2, "isotope": "105Pd", "quadrupole_coupling_size_MHz": 29.0, "highest_NQR_line_MHz": 8.62}, "Cu1": {"Vzz_1e21_V_per_m2": 1.85, "asymmetry": 0.31, "Vzz_axis": "along b", "isotope": "63Cu", "quadrupole_coupling_size_MHz": 9.87, "highest_NQR_line_MHz": 5.01}, "Cu2": {"Vzz_1e21_V_per_m2": 1.62, "asymmetry": 0.47, "Vzz_axis": "along b", "isotope": "63Cu", "quadrupole_coupling_size_MHz": 8.64, "highest_NQR_line_MHz": 4.48}, "Cu3": {"Vzz_1e21_V_per_m2": 1.98, "asymmetry": 0.05, "Vzz_axis": "along b", "isotope": "63Cu", "quadrupole_coupling_size_MHz": 10.5, "highest_NQR_line_MHz": 5.27}, "Cu4": {"Vzz_1e21_V_per_m2": -1.68, "asymmetry": 0.61, "Vzz_axis": "at 51° to its shortest bond (to Cu)", "isotope": "63Cu", "quadrupole_coupling_size_MHz": 8.91, "highest_NQR_line_MHz": 4.73}, "Cu5": {"Vzz_1e21_V_per_m2": -1.59, "asymmetry": 0.43, "Vzz_axis": "at 72° to its shortest bond (to Cu)", "isotope": "63Cu", "quadrupole_coupling_size_MHz": 8.48, "highest_NQR_line_MHz": 4.37}, "Cu6": {"Vzz_1e21_V_per_m2": 1.48, "asymmetry": 0.13, "Vzz_axis": "along c", "isotope": "63Cu", "quadrupole_coupling_size_MHz": 7.88, "highest_NQR_line_MHz": 3.95}, "Cu7": {"Vzz_1e21_V_per_m2": -1.69, "asymmetry": 0.52, "Vzz_axis": "at 45° to its shortest bond (to Cu)", "isotope": "63Cu", "quadrupole_coupling_size_MHz": 8.97, "highest_NQR_line_MHz": 4.68}}}, "structure": {"cell": {"a": 7.295, "b": 7.218, "c": 7.394}, "sites": [["Pd", "2a", 0, 0, 0], ["Pd", "4c", 0.257, 0, 0.2648], ["Cu", "2a", 0, 0, 0.5149], ["Cu", "2b", 0.5, 0, 0.0045], ["Cu", "2b", 0.5, 0, 0.5181], ["Cu", "4c", 0.2527, 0, 0.7557], ["Cu", "4d", 0, 0.2485, 0.7561], ["Cu", "4e", 0.5, 0.2417, 0.7611], ["Cu", "8f", 0.2545, 0.2492, 0.5112]], "relaxed_in": "r²SCAN", "starting_structure": "a calculated one from the Alexandria database"}, "ground_state": {"method": "r²SCAN", "program": "our DFT code", "energy_above_hull_meV_per_atom": 13, "magnetic_order": "none"}, "notes_on_the_results": {"notes": ["At Cu4, a coarser mesh of k-points changes the gradient by 5%.", "By Löwdin's projections, Cu1's d orbitals hold 9.81 electrons, and dxy + dx²−y² − (dxz + dyz)/2 − dz² is 0.00, with z along the axis of Vzz; Cu3's d orbitals hold 9.79 electrons, and dxy + dx²−y² − (dxz + dyz)/2 − dz² is 0.00, with z along the axis of Vzz; Cu7's d orbitals hold 9.80 electrons, and dxy + dx²−y² − (dxz + dyz)/2 − dz² is +0.01, with z along the axis of Vzz. These counts move charge from anions to cations, so they compare only between sites with like neighbours, and to about 0.03 electron. A positive imbalance makes Vzz more positive, but uneven p orbitals, which aren't counted, often outweigh it.", "The gradient at Pd1 and Pd2 is what is left of large parts that cancel. In our repeats of gradients over 0.3 × 10²¹ V/m² that passed our other checks, our DFT code's and VASP's sizes differed by over a quarter at 3 of 36 sites of Pd and 12 of 55 of Pt.", "At Pd1 and Pd2, a coarser mesh of k-points may change the gradient by up to a quarter, or by 0.04 × 10²¹ V/m² where it is small."]}, "run_times": {"this_property": ["Our DFT code, r²SCAN single point with electric field gradients, 2 runs (16 atoms): 43 s (500 k-points) and 1.7 min (980 k-points) on 16 vCPUs (Intel Xeon).", "Our DFT code, r²SCAN single point (16 atoms, 500 k-points): 60 s on 16 vCPUs (Intel Xeon).", "Together these used 55 vCPU-minutes."]}}